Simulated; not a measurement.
{"formula": "Ca5Sb2Te2", "space_group": "Cmce", "property": "lattice thermal conductivity", "of": {"temperature_K": 600}, "method": {"name": "the phonons' Boltzmann equation with three-phonon, four-phonon and isotope scattering, and wave-like tunnelling between branches, on forces from r²SCAN+rVV10", "program": "The DFT code, phono3py 4.13 and FourPhonon 1.3, with our own scripts for the force constants", "known_error": "In our test of r²SCAN near 300 K on 7 crystals with such strongly damped phonons, it was typically a factor of 1.4 from the measured value, and mostly too low."}, "notes": ["The crystal is taken as perfectly ordered, and any mixing of its elements on one kind of site, as in a solid solution, would usually lower the conductivity, and greatly if their masses differ widely.", "The conductivity is a mean over directions, for the perfect lattice as it is at 0 K, whether or not that survives to this temperature.", "The force constants were fitted to the forces in 78 randomly displaced supercells, with Born charges found by perturbation theory with r²SCAN.", "The strongest bonds set the cubic forces' share, which says little of a loosely held atom.", "The carriers' medians are weighted by the heat that each mode carries, and that of the free path needn't be the product of the other two. These medians follow whichever modes still carry the heat, so more scattering can raise them.", "Branches are counted from the lowest at each wavevector.", "The phonons' mesh has 490 wavevectors, and a listed mode's share of the heat is that of all its equivalent wavevectors together. The modes nearest Γ also stand for the longer waves that the mesh misses, so their shares, and those of the lowest frequencies, depend on the mesh. The four-phonon rates are sampled at random, so the lifetime and share of a mode that is scattered mostly that way can be far off.", "Tunnelling between branches is in the conductivity, and is left out of the shares of the heat and of the medians.", "An element's sites are numbered in the order in which the structure lists them.", "Wavevectors q are in the reciprocal axes of the conventional cell.", "The values leave out spin–orbit coupling.", "The remaining notes are on the crystal's structure and ground state.", "Without spin–orbit coupling, a narrow gap in r²SCAN+rVV10 of a compound of Sb, Te, Hg or Tl can be too wide as well as too narrow.", "With spin–orbit coupling a gap in r²SCAN+rVV10 is usually too narrow, so it needn't be nearer the real one than the gap without."], "caution": "Some of these results are doubtful; see the notes after them.", "values": {"conductivity_W_per_m_K": 0.62, "conductivity_by_axis_W_per_m_K": {"a": 0.68, "b": 0.56, "c": 0.64}, "isotopically_pure_conductivity_W_per_m_K": 0.62, "conductivity_in_100_nm_grains_W_per_m_K": 0.56, "conductivity_by_axis_within_one_100_nm_grain_W_per_m_K": {"a": 0.58, "b": 0.51, "c": 0.58}, "frequency_below_which_heat_is_carried_in_100_nm_grains_cm-1": {"50%": 40, "90%": 126}, "percent_of_heat_by_the_lowest_three_branches_in_100_nm_grains": 62, "lattice_thermal_diffusivity_mm2_per_s": 0.47, "isochoric_heat_capacity_MJ_per_m3_K": 1.32, "heat_carriers": {"median_free_path_nm": 8.1, "median_speed_km_per_s": 2.2, "median_lifetime_ps": 3.3, "percent_of_heat_capacity_that_carries_half_the_heat": 0.66}, "frequency_below_which_heat_is_carried_cm-1": {"50%": 35, "90%": 111}, "percent_of_heat_by_frequency_cm-1": {"0 to 20": 17, "20 to 40": 40, "40 to 60": 15, "60 to 80": 8, "80 to 100": 8, "100 to 120": 4, "120 to 140": 1, "140 to 160": 2, "160 to 180": 2, "over 180": 4}, "percent_of_heat_by_branch": {"1": 19, "2": 26, "3": 23, "4": 2, "5": 3, "6": 2, "7 to 54": 26}, "modes_that_carry_the_most_heat": [{"branch": 3, "at": "q = (1/5, 0, 0)", "equivalent_wavevectors": 2, "frequency_cm-1": 20, "speed_km_per_s": 4.7, "lifetime_ps": 29, "percent_of_heat": 6.5}, {"branch": 3, "at": "q = (1/5, 0, 1/7)", "equivalent_wavevectors": 4, "frequency_cm-1": 29, "speed_km_per_s": 4.0, "lifetime_ps": 6.3, "percent_of_heat": 2.4}, {"branch": 2, "at": "q = (0, 0, 1/7)", "equivalent_wavevectors": 2, "frequency_cm-1": 15, "speed_km_per_s": 2.5, "lifetime_ps": 23, "percent_of_heat": 2.2}, {"branch": 2, "at": "q = (1/5, 1/7, 0)", "equivalent_wavevectors": 4, "frequency_cm-1": 19, "speed_km_per_s": 2.6, "lifetime_ps": 13, "percent_of_heat": 2.1}, {"branch": 2, "at": "q = (0, 1/7, 0)", "equivalent_wavevectors": 2, "frequency_cm-1": 15, "speed_km_per_s": 2.5, "lifetime_ps": 22, "percent_of_heat": 2.0}, {"branch": 3, "at": "q = (0, 1/7, 0)", "equivalent_wavevectors": 2, "frequency_cm-1": 23, "speed_km_per_s": 4.0, "lifetime_ps": 8.2, "percent_of_heat": 2.0}, {"branch": 2, "at": "q = (1/5, 0, 1/7)", "equivalent_wavevectors": 4, "frequency_cm-1": 18, "speed_km_per_s": 2.5, "lifetime_ps": 13, "percent_of_heat": 2.0}, {"branch": 2, "at": "q = (1/5, 1/7, 1/7)", "equivalent_wavevectors": 8, "frequency_cm-1": 23, "speed_km_per_s": 2.4, "lifetime_ps": 7.8, "percent_of_heat": 1.9}], "heat_capacity_weighted_anharmonic_linewidth_percent_of_frequency": 6.8, "cubic_forces_at_classical_thermal_displacements_percent_of_harmonic": 26, "four_phonon_percent_of_heat_carrying_phonons_scattering": 17, "tunnelling_percent_of_conductivity": 35}, "structure": {"cell": {"a": 15.425, "b": 8.492, "c": 8.535}, "sites": [["Ca", "4a", 0, 0, 0], ["Ca", "16g", 0.128, 0.1533, 0.3506], ["Sb", "8f", 0, 0.1542, 0.6547], ["Te", "8d", 0.2039, 0, 0]], "relaxed_in": "r²SCAN+rVV10", "starting_structure": "a calculated one from the Alexandria database"}, "ground_state": {"method": "r²SCAN+rVV10", "program": "dft", "energy_above_hull_meV_per_atom": 33, "magnetic_order": "none"}, "notes_on_the_results": {"notes": ["The conductivity would be 14% higher without four-phonon scattering, and unchanged in the relaxation-time approximation.", "Our own correction for the longest sound waves, which phono3py's mesh samples poorly, gives 9% of the conductivity.", "The grains' walls are taken to scatter every phonon. The conductivity in grains includes 0.22 W/(m K) of tunnelling, which was calculated again with the walls' scattering added to the modes' widths. The values by axis within one grain include tunnelling.", "Tunnelling isn't calculated again for the mean values without four-phonon scattering and with one isotope of each element, but is held at 0.22 W/(m K).", "By the fitted force constants, the lowest optical mode at Γ is 48 cm⁻¹, moving the atoms mostly along c, with 98% of its kinetic energy on Te; and the lowest mode of the waves that double the cell, at the zone-boundary point q = (1, 0, 0), is 31 cm⁻¹, with 36% of its kinetic energy on Sb, 34% on Te and 30% on Ca (25% on Ca2). Under 40 cm⁻¹ the fit can be off by tens of cm⁻¹, and can hide a weak instability. A mode can be low because its atoms are heavy, so these shares needn't show which atom is held most loosely.", "At 600 K its phonons are strongly damped. Heat then also shifts their frequencies, which is left out, and can change the value by a third or more.", "A separate calculation of its harmonic spectrum, by frozen waves, found no imaginary mode at its own wavevectors."]}, "run_times": {"this_property": ["Drawing of randomly displaced supercells: 2 s on 4 vCPUs (AMD EPYC).", "r²SCAN+rVV10 single point, 82 runs: from 9 s (54 atoms, 4 k-points) to 74 s (90 atoms, 2×2×2 k-mesh) on 16 vCPUs, summing to 34 min.", "r²SCAN DFPT permittivity and Born charges with their ground state (18 atoms, 48 k-points, 5×5×5 k-mesh for the density and further k-points of its own for the field's response): 2.3 min on 16 vCPUs (AMD EPYC).", "phono3py and FourPhonon, phonon Boltzmann transport with three-phonon scattering and randomly sampled four-phonon processes, after a fit of force constants to given forces (18 atoms, 490 three-phonon q-points): 6.9 min on 16 vCPUs (AMD EPYC).", "Together these used 12 vCPU-hours."]}}